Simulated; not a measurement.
{"formula": "Mg3Au3Zn2", "space_group": "Immm", "property": "Bader charges", "method": {"name": "r²SCAN, with Bader's analysis of the density", "program": "our DFT code", "known_error": "In our tests on over 100 crystals, our DFT code's and VASP's mean charges of an element differed by 0.01 e in the median, and by about 0.3 e at most, in perchlorates, where our DFT code's match a calculation with all the electrons."}, "notes": ["Sites are numbered by element in the order of the structure's list, and are given only where an element's atoms differ by 0.05 e or more.", "A Bader charge is not an oxidation state: in a salt it's usually smaller, and in an alloy it also counts how the atoms share the space.", "Our own script averages the atoms' charges, and gives any maximum of the density on a bond between two like atoms of a non-metal or metalloid to those atoms.", "Electrons between the atoms, as in an electride, count as an atom's unless the density has a maximum there.", "The values leave out spin–orbit coupling."], "structure": {"cell": {"a": 3.548, "b": 4.33, "c": 17.553}, "sites": [["Mg", "2a", 0, 0, 0], ["Mg", "4j", 0.5, 0, 0.3763], ["Au", "2c", 0.5, 0.5, 0], ["Au", "4j", 0.5, 0, 0.1373], ["Zn", "4i", 0, 0, 0.2493]], "relaxed_in": "r²SCAN", "starting_structure": "a calculated one from the Alexandria database"}, "values": {"mean_charges_e": {"Mg": 1.61, "Au": -1.63, "Zn": 0.03}, "charges_of_unlike_sites_e": {"Au1": -1.81, "Au2": -1.53}, "mean_basin_volumes_Å3": {"Mg": 5.8, "Au": 28.6, "Zn": 15.8}}, "ground_state": {"method": "r²SCAN", "program": "our DFT code", "energy_above_hull_meV_per_atom": 47, "magnetic_order": "none"}, "run_times": {"this_property": ["Our DFT code, r²SCAN single point with Bader charges (8 atoms, 640 k-points): 31 s on 4 vCPUs (Intel Xeon)."]}}